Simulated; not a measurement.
{"title": "A matched pair for the selective deposition of HfO₂: HfCp(NMe₂)₃, with Hthd as the inhibitor, on W(110) and on SiO₂", "precursor": "HfCp(NMe₂)₃ [(cyclopentadienyl)tris(dimethylamido)hafnium]", "inhibitor": "Hthd [2,2,6,6-tetramethyl-3,5-heptanedione (enol)]", "co-reactant": "H₂O [water]", "series": ["Selective deposition: HfCp(NMe₂)₃ [(cyclopentadienyl)tris(dimethylamido)hafnium], after each inhibitor, on two surfaces. The first is bare W(110), and the second is amorphous SiO₂ with 4.1 OH per nm²"], "method": "Plane-wave PAW DFT, on periodic slabs. Learned potentials quenched any glass and proposed the poses and paths, and r²SCAN+rVV10 refined the lowest, so it gives the structures, bond lengths and charges. The other functionals' energies are single points on those structures, with hybrids only where the slab has a gap. A lower pose or path may exist, and only a few sorts of first reaction were searched. On a layer those were up to three sorts at what is left of the surface, and one attack on the inhibitor.", "known_errors": "Such calculations failed our test of whether they predict a measured selectivity. A kinetic rule, which we fixed beforehand, turned their energies into a call of growth on one surface, on the other, or with no selectivity. It was right for 22 of 50 published cases (44%), where always saying “no selectivity” is right for 25. Of the 25 selective cases it got 6 and had 3 backwards, and it called 9 of the other 25 selective. Where all the functionals agreed it was right for 19 of 38. On 24 further cases it got 11, as does that same guess. This tests the slabs, the energies and that rule together, and says nothing of any one energy's accuracy. The simpler comparisons of rates that are given here weren't tested themselves, and neither they nor the methods' agreement should be read as a forecast of whether or where a film grows. Each surface is one small, ideal patch, which is taken to stay as it is. A rate is that of the most reactive site that was found, however scarce, so a face with few such sites can seem as reactive as one with many. Steps, grain boundaries, dirt, later reactions, the precursor's decomposition in the gas and the growth of nuclei are left out, so a ratio of first steps' rates isn't a film's selectivity. This method's transition states missed our check against measurements: r²SCAN+rVV10 put 18 of 19, mostly of small molecules on silicon and metals, lower against the gas than experiments do, and was off by 0.38 eV on average (76% of their mean size, or 3.7 decades in a rate at 250 °C), and rev-vdW-DF2 by 0.30 eV (59%). A second check judged r²SCAN+rVV10's mean errors by pass marks that we fixed beforehand. Its measurements are mostly of small molecules, and its desorptions mostly of weakly bound ones, near 200 K. The 55 free-energy barriers to desorption from metals were 22% off, mostly too high, which passes, but is no better than guessing one value for all (rev-vdW-DF2 was 30% off, mostly too low, and misses). Without Au and Ag r²SCAN+rVV10's error is 32%, which would miss. The 31 on bare oxides and graphite were 18% off, which passes (rev-vdW-DF2 was 29% off, and misses). The 20 prefactors of desorption were 1.5 decades off, mostly too high, which only just passes, but is no better than guessing one value for all. The 16 free-energy barriers to a first reaction on metals were 26% off, mostly too low, which misses (rev-vdW-DF2 was 26% off, mostly too low, and misses). The 14 free-energy barriers to a layer's decomposition on metals were 51% off, mostly too high, which misses, and is no better than guessing one value for all (rev-vdW-DF2 was 50% off, and misses). The worst was four times too high, in a perfect layer that left its fragments no free site, and 3 more layers gave no value. The 10 chances that a precursor reacts at a collision were 4.2 decades off, too high in 8, which misses, and is no better than guessing one value for all (rev-vdW-DF2 was 4.0 decades off, too high in 8, and misses). About half of those references are our estimates from the dose that saturates a face, whereas the calculation is for its best site. The 12 chances that H₂ or CH₄ reacts at a collision with a metal were 1.6 decades off, too high in 12, which passes (rev-vdW-DF2 was 1.0 decades off, too high in 10, and passes). The 43 full layers' densities were 27% off, which misses. On metals the outcome was right for 42 of 43 molecules that react on heating, and 18 of 27 that leave whole, which misses. Another 5 of its slowest cases hadn't ended. No rate was checked for a precursor of Mo, Ru or Hf, on a native oxide, or for any precursor on a layer. The SiO₂ slab isn't in its lowest form. The values here count from the slab as it was prepared, unless they say otherwise.", "definitions": "Energies are electronic ones, in eV, with no zero-point term. A binding energy, a top and a reaction energy count from the surface and the molecule apart, and are negative where they lie lower. A reaction's top is its highest saddle, or what stands in for one, and its products may lie higher still. Its barrier is that top above the whole molecule's bound state, as it's given. No barrier was searched between that state and the gas or a path's start, so the desorption barrier is taken as the binding's size. A reaction's values are those of the site where its path was followed, and its product may lie lower at another. A table of the fastest reaction's rates takes each method's own fastest at each temperature. But on a layer each reaction's way in from the gas was followed too, and gives the top where it's the harder step. A layer's loss counts from the intact layer, with any co-reactant apart. It's that of one of the better-held molecules, so a weaker one may go sooner, and the last ones later. A method that has no value for it is given r²SCAN+rVV10's in the fates. Those and the uptakes are a freshly dosed layer's, before any co-reactant. A star marks what is bound to the surface, and ·H a molecule or ligand that has taken up a hydrogen.", "rates": {"about": "Rates are by transition-state theory, from each named method's energies on r²SCAN+rVV10's structures, with a value for each temperature. The spread is the range of the methods' logarithms. rev-vdW-DF2 and optB88-vdW are close kin, so their agreement shows little. Gases are ideal, with their translation, rigid rotation, symmetry number and spin. Calculated vibrations are r²SCAN+rVV10's harmonic ones, of the whole molecule and of the surface's light atoms that it engages. A small imaginary one counts as real, and any under 50 cm⁻¹ is raised to that. Estimated vibrations come from a rule of ours, which turns a gas's rigid motions into soft vibrations and is fitted to calculated ones, so their prefactors are only typical ones. On 919 calculated states, most of them outside that fit, it misses the free energy's thermal part by 12% on average (about 13-fold in a rate at 280 °C), and by far more with bulky ligands, so it's shifted to match a like calculated state where there is one. For a bulky precursor that is bonded or reacting on an insulator's layer, that shift instead comes from fits of ours to how tightly its structure is held, made on about 4,000 calculated states. With each face left out in turn, they miss those states' thermal part by 5% on average (about threefold in a rate at 250 °C). They're less sure in the most crowded states, and at a top that is no saddle. On a conductor's layer the same fits are used, and are less sure, since they were made on insulators. They're corrected there by half of their mean miss on the clean face, for that precursor or else for others. Every site is taken to cover 0.2 nm², to match the calculated one, to ignore its neighbours and to trap each molecule that strikes it while it's empty. Desorption follows from that by detailed balance. “At once” marks a constant over kT/h, about 10¹³ s⁻¹, where this theory fails and no spread is given. A reaction's rate is how fast an unreacted site is converted for good, if that were its only reaction. A product can fall back until its by-product leaves, or until a further step uses it up, which is assumed to take a second. Only the time that a site spends unreacted is counted, so a rate can exceed that step's. A reaction with no barrier, whose product lies below the bound molecule, is taken straight from the gas, with no wait as that molecule, so its rate is an upper limit. A layer's group that leaves as a molecule counts as lost only once it's in the gas. An H atom that splits off an arriving molecule on a metal is assumed not to return. The rate includes the wait for a molecule, so it can't exceed the collisions, and methods that all reach that limit may still differ on the barrier. Tunnelling, other conformers and a weakly bound molecule's free gliding are left out, so the spread isn't the whole error. These are single steps on an ideal face, and not rates of growth.", "celsius": [150, 250, 350], "pressures_Pa": {"precursor": 10, "inhibitor": 100, "co-reactant": 100}}, "surfaces": {"W(110)": {"is": "bare W(110)", "work_function_eV": {"r²SCAN+rVV10": 4.99}}, "SiO₂": {"is": "amorphous SiO₂ with 4.1 OH per nm²", "note": "This is one patch of 1.5 nm² of one glass, whose sites differ from each other and from other patches'. It has strained small rings, and hollows about 5 Å deep.", "slab's_band_edges_from_the_vacuum_eV": {"r²SCAN+rVV10": {"highest_filled": -8.15, "lowest_empty": -1.93}, "HSE06-D3(BJ)": {"highest_filled": -9.09, "lowest_empty": -1.75}}}}, "precursor_on_the_clean_surfaces": {"W(110)": {"cell": "1.13 nm², 64 atoms before the gas, 3×3 k-points and 510 eV", "doubts": ["Some of these results are doubtful; see the notes after them."], "whole_molecule": {"held_by": "3 bonds between its Hf and the face's W, 7 bonds between its C and the face's W and 2 bonds between its N and the face's W", "shortest_distances_Å": {"its Hf to the face's W": 2.91, "its C to the face's W": 2.22, "its N to the face's W": 2.3}, "its_most_stretched_bond": "Hf–C, by 90%", "bader_charge_of_the_bound_molecule_e": -1.34, "binding_energy_eV": {"r²SCAN+rVV10": -4.46, "rev-vdW-DF2": -3.85, "optB88-vdW": -3.6, "spread": "0.86 eV (19%)"}, "vibrations": "calculated", "desorption": {"log10_prefactor_per_second_at_250_C": 22.3, "log10_rate_constant_per_second": {"r²SCAN+rVV10": [-31.5, -21.2, -14.2], "rev-vdW-DF2": [-24.2, -15.3, -9.3], "optB88-vdW": [-21.2, -12.9, -7.2], "spread": [10.3, 8.3, 7.0]}}}, "fastest_reaction_by_r²SCAN+rVV10_at_250_C": {"equation": "HfCp(NMe₂)₃ → C₁₁H₂₂HfN₃* + H*, by C–H scission", "doubts": ["Its top is the highest structure on the lowest way through all that DFT's search calculated, and may be no true saddle.", "Some of these results are doubtful; see the notes after them."], "sort": "scission of one of its C–H bonds", "lengths_at_its_top_Å": {"C–H, parting": 1.48}, "bader_charge_of_the_gas's_atoms_at_its_end_e": -2.16, "vibrations": "calculated", "log10_prefactor_per_second_at_250_C": 12.9, "notes_on_the_results": {"doubts": ["An approximate top stands in for its transition state, so its rate is rough.", "On its path the molecule comes near its periodic image, so the values include that contact."]}}, "other_reactions": [{"equation": "HfCp(NMe₂)₃ → Hf(C₅H₅)(NMe₂)₂* + NMe₂*", "doubts": ["Some of these results are doubtful; see the notes after them."], "notes_on_the_results": {"doubts": ["On its path the molecule comes near its periodic image, so the values include that contact.", "Its reaction energy is that of a lower form of the product, to which no way was calculated."]}}, {"equation": "HfCp(NMe₂)₃ → Hf(NMe₂)₃* + C₅H₅*", "no_result": "DFT followed it, but its top, its product or its rate was unsound, so its values are left out. As calculated it wasn't clearly faster than those that are given, though it might be."}], "notes_on_the_results": {"doubts": ["The bound molecule comes within 2.2 Å of its periodic image, so its energy includes that contact.", "The bound molecule has a bond far longer than in the gas (Hf–C, by 90%), so it's only loosely called whole. Its binding, and the barriers that count from it, are those of a molecule that has already opened or partly come apart."]}}, "SiO₂": {"cell": "1.45 nm², 101 atoms before the gas, 1×1 k-points and 540 eV", "doubts": ["Some of these results are doubtful; see the notes after them."], "whole_molecule": {"held_by": "1 hydrogen bond between its N and the face's H", "shortest_distances_Å": {"its N to the face's H": 1.6}, "its_most_stretched_bond": "Hf–N, by 5%", "bader_charge_of_the_bound_molecule_e": 0.15, "binding_energy_eV": {"r²SCAN+rVV10": -1.3, "rev-vdW-DF2": -1.15, "optB88-vdW": -1.51, "HSE06-D3(BJ)": -1.37, "ωB97M-V": -1.32, "spread": "0.36 eV (28%)"}, "vibrations": "calculated", "desorption": {"log10_prefactor_per_second_at_250_C": 20.6, "log10_rate_constant_per_second": {"r²SCAN+rVV10": [6.2, 9.0, 10.9], "rev-vdW-DF2": [8.0, 10.4, 12.0], "optB88-vdW": [3.7, 6.9, 9.1], "HSE06-D3(BJ)": [5.4, 8.3, 10.3], "ωB97M-V": [6.0, 8.8, 10.7], "spread": [4.3, 3.5, 2.9]}}}, "fastest_reaction_by_r²SCAN+rVV10_at_250_C": {"equation": "O–H* + HfCp(NMe₂)₃ → O–Hf(C₅H₅)(NMe₂)₂* + HNMe₂", "sort": "exchange of its NMe₂ with the face's O–H", "lengths_at_its_top_Å": {"O–H, parting": 1.85, "H–N, forming": 1.02, "Hf–O, forming": 2.92}, "reaction_energy_with_the_by_product_in_the_gas_eV": {"r²SCAN+rVV10": -1.74, "rev-vdW-DF2": -1.66, "optB88-vdW": -1.95, "HSE06-D3(BJ)": -1.9, "ωB97M-V": -1.85, "spread": "0.29 eV (17%)"}, "desorption_barrier_of_the_by_product_eV": {"r²SCAN+rVV10": 0.58, "rev-vdW-DF2": 0.46, "optB88-vdW": 0.57, "HSE06-D3(BJ)": 0.44, "ωB97M-V": 0.62, "spread": "0.18 eV (31%)"}, "vibrations": "calculated"}, "other_reactions": [{"equation": "O–H* + HfCp(NMe₂)₃ → O–Hf(NMe₂)₃* + CpH", "doubts": ["Some of these results are doubtful; see the notes after them."], "r²SCAN+rVV10": {"reaction_energy_with_the_by_product_in_the_gas_eV": -0.67}, "notes_on_the_results": {"doubts": ["Another proposed path, which might be lower, came to nothing in DFT."]}}], "notes_on_the_results": {"doubts": ["One of its paths starts from a minimum at about -1.8 eV in r²SCAN+rVV10, which lies below the bound molecule but wasn't counted as whole. A molecule that settles there is held more firmly, and may face higher barriers, than is given."]}}}, "inhibitor_on_the_clean_surfaces": {"W(110)": {"cell": "1.48 nm², 84 atoms before the gas, 3×3 k-points and 540 eV", "whole_molecule": {"held_by": "2 bonds between its O and the face's W and 5 bonds between its C and the face's W", "shortest_distances_Å": {"its O to the face's W": 2.0, "its C to the face's W": 2.2}, "its_most_stretched_bond": "C–O, by 18%", "bader_charge_of_the_bound_molecule_e": -1.43, "binding_energy_eV": {"r²SCAN+rVV10": -3.15, "rev-vdW-DF2": -2.68, "optB88-vdW": -2.64, "spread": "0.51 eV (16%)"}, "vibrations": "calculated", "desorption": {"log10_prefactor_per_second_at_250_C": 20.6, "log10_rate_constant_per_second": {"r²SCAN+rVV10": [-17.7, -10.4, -5.4], "rev-vdW-DF2": [-12.2, -5.9, -1.7], "optB88-vdW": [-11.6, -5.4, -1.3], "spread": [6.1, 5.0, 4.1]}}}, "fastest_reaction_by_r²SCAN+rVV10_at_250_C": {"equation": "Hthd → C₁₁H₁₉O₂* + H*, in which further bonds part too", "sort": "scission of one of its C–H bonds", "lengths_at_its_top_Å": {"C–H, parting": 1.53}, "bader_charge_of_the_gas's_atoms_at_its_end_e": -2.15, "reaction_energy_eV": {"r²SCAN+rVV10": -3.73, "rev-vdW-DF2": -3.18, "optB88-vdW": -3.09, "spread": "0.64 eV (17%)"}, "vibrations": "calculated", "log10_prefactor_per_second_at_250_C": 12.9, "notes_on_the_results": {"doubts": ["Bonds other than its own changed too, and the energies include that."]}}, "other_reactions": [{"equation": "Hthd → thd* + H*, by O–H scission", "doubts": ["Some of these results are doubtful; see the notes after them."], "r²SCAN+rVV10": {"reaction_energy_eV": -4.64}, "notes_on_the_results": {"doubts": ["Its reaction energy is that of a lower form of the product, to which no way was calculated."]}}]}, "SiO₂": {"cell": "1.45 nm², 101 atoms before the gas, 1×1 k-points and 540 eV", "whole_molecule": {"held_by": "1 hydrogen bond between its O and the face's H", "shortest_distances_Å": {"its O to the face's H": 1.71}, "bader_charge_of_the_bound_molecule_e": 0.04, "binding_energy_eV": {"r²SCAN+rVV10": -1.26, "rev-vdW-DF2": -1.15, "optB88-vdW": -1.53, "HSE06-D3(BJ)": -1.34, "ωB97M-V": -1.33, "spread": "0.38 eV (30%)"}, "vibrations": "calculated", "desorption": {"log10_prefactor_per_second_at_250_C": 18.5, "log10_rate_constant_per_second": {"r²SCAN+rVV10": [4.9, 7.5, 9.3], "rev-vdW-DF2": [6.2, 8.6, 10.2], "optB88-vdW": [1.7, 5.0, 7.1], "HSE06-D3(BJ)": [3.9, 6.7, 8.6], "ωB97M-V": [4.2, 6.9, 8.8], "spread": [4.5, 3.6, 3.1]}}}, "fastest_reaction_by_r²SCAN+rVV10_at_250_C": {"equation": "OH* + Hthd → thd* + H₂O", "sort": "condensation of its O–H with the face's O–H group", "lengths_at_its_top_Å": {"O–H, parting": 1.55, "Si–O, parting": 2.01, "H–O, forming": 1.0, "Si–O, forming": 1.68}, "reaction_energy_with_the_by_product_in_the_gas_eV": {"r²SCAN+rVV10": -0.17, "rev-vdW-DF2": -0.11, "optB88-vdW": -0.48, "HSE06-D3(BJ)": -0.32, "ωB97M-V": -0.36, "spread": "0.37 eV (218%)"}, "the_same_with_the_product_settled_to_a_lower_form_which_the_rates_do_not_use_eV": {"r²SCAN+rVV10": -0.32, "rev-vdW-DF2": -0.19, "optB88-vdW": -0.5, "HSE06-D3(BJ)": -0.35, "ωB97M-V": -0.47, "spread": "0.31 eV (97%)"}, "desorption_barrier_of_the_by_product_eV": {"r²SCAN+rVV10": 0.44, "rev-vdW-DF2": 0.34, "optB88-vdW": 0.41, "HSE06-D3(BJ)": 0.35, "ωB97M-V": 0.4, "spread": "0.10 eV (23%)"}, "vibrations": "calculated", "log10_prefactor_per_second_at_250_C": 12.0}, "other_reactions": [{"equation": "Hthd → thd* + H*, by O–H scission, opening one of the face's Si–O bonds", "doubts": ["Some of these results are doubtful; see the notes after them."], "r²SCAN+rVV10": {"reaction_energy_eV": -0.61}, "notes_on_the_results": {"doubts": ["At 250 °C its product mostly falls back.", "Its reaction energy is that of a lower form of the product, to which no way was calculated."]}}]}}, "inhibitor_layers": {"W(110)": {"form": "a layer of C₁₁H₁₉O₂ from Hthd, held by C–W and O–W bonds (Hthd → C₁₁H₁₉O₂* + ½ H₂)", "molecules_in_the_cell": 2, "molecules_per_nm2": 1.3, "height_Å": 5.3, "bonds_to_the_face": {"C–W": {"for_each_molecule": 4.0, "mean_Å": 2.31}, "O–W": {"for_each_molecule": 4.0, "mean_Å": 2.14}}, "share_of_the_face_hidden_from_above": 0.74, "widest_opening_from_above_Å": 3.0, "widest_opening_with_one_missing_Å": 7.1, "energy_of_adding_the_first_eV": {"r²SCAN+rVV10": -3.69, "rev-vdW-DF2": -3.2, "optB88-vdW": -3.24, "spread": "0.49 eV (13%)"}, "loss_by_H₂O": {"equation": "C₁₁H₁₉O₂* + H₂O → Hthd + OH*", "doubts": ["Some of these results are doubtful; see the notes after them."], "note": "In r²SCAN+rVV10 its top is crossed far faster than this, and the rate is set by the escape of what leaves.", "reaction_energy_with_the_by_product_adsorbed_eV": {"r²SCAN+rVV10": -0.15, "rev-vdW-DF2": -0.07, "optB88-vdW": -0.1, "spread": "0.08 eV (53%)"}, "reaction_energy_with_the_by_product_in_the_gas_eV": {"r²SCAN+rVV10": 2.76, "rev-vdW-DF2": 2.33, "optB88-vdW": 2.39, "spread": "0.43 eV (16%)"}, "the_same_with_the_product_settled_to_a_lower_form_which_the_rates_do_not_use_eV": {"r²SCAN+rVV10": 2.34, "rev-vdW-DF2": 2.01, "optB88-vdW": 2.12, "spread": "0.33 eV (14%)"}, "vibrations": "calculated", "notes_on_the_results": {"doubts": ["A stretch of its way has no located saddle, and a higher one may lie there."]}}}, "SiO₂": {"form": "a layer of C₁₁H₁₉O₂ from Hthd, held by O–Si bonds, in place of some of the face's OH (Hthd + OH* → C₁₁H₁₉O₂* + H₂O)", "doubts": ["Some of these results are doubtful; see the notes after them."], "molecules_in_the_cell": 2, "molecules_per_nm2": 1.4, "height_Å": 4.9, "bonds_to_the_face": {"O–Si": {"for_each_molecule": 1.5, "mean_Å": 1.77}}, "hydrogen_bonds": {"the face's O–H to its O": {"for_each_molecule": 0.5, "mean_Å": 1.92}}, "share_of_the_face_hidden_from_above": 0.73, "widest_opening_from_above_Å": 3.4, "widest_opening_with_one_missing_Å": 6.9, "face's_protons_left_in_the_cell": {"O–H": 4}, "energy_of_adding_the_first_eV": {"r²SCAN+rVV10": -0.32, "rev-vdW-DF2": -0.19, "optB88-vdW": -0.5, "HSE06-D3(BJ)": -0.35, "ωB97M-V": -0.46, "spread": "0.31 eV (97%)"}, "loss_by_heat": {"equation": "C₁₁H₁₉O₂* + H* → Hthd", "doubts": ["Some of these results are doubtful; see the notes after them."], "note": "In r²SCAN+rVV10 its top is crossed far faster than this, and the rate is set by the escape of what leaves.", "reaction_energy_with_the_by_product_adsorbed_eV": {"r²SCAN+rVV10": 2.35, "rev-vdW-DF2": 2.04, "optB88-vdW": 2.09, "HSE06-D3(BJ)": 2.39, "ωB97M-V": 2.34, "spread": "0.35 eV (15%)"}, "reaction_energy_with_the_by_product_in_the_gas_eV": {"r²SCAN+rVV10": 3.46, "rev-vdW-DF2": 3.07, "optB88-vdW": 3.61, "HSE06-D3(BJ)": 3.58, "ωB97M-V": 3.58, "spread": "0.54 eV (16%)"}, "vibrations": "calculated", "log10_rate_per_molecule_per_second": {"r²SCAN+rVV10": [-21.0, -13.5, -8.4], "rev-vdW-DF2": [-16.4, -9.7, -5.3], "optB88-vdW": [-22.9, -14.9, -9.6], "HSE06-D3(BJ)": [-22.5, -14.6, -9.4], "ωB97M-V": [-22.5, -14.6, -9.4], "spread": [6.5, 5.2, 4.3]}, "notes_on_the_results": {"doubts": ["The layer is crowded, in that its weakest molecule gains up to 0.5 eV less than a lone one in r²SCAN+rVV10. Any one molecule's loss can relieve that, so a fast loss may only thin the layer."]}}, "loss_by_H₂O": {"equation": "C₁₁H₁₉O₂* + H₂O → Hthd + OH*", "doubts": ["Some of these results are doubtful; see the notes after them."], "reaction_energy_with_the_by_product_in_the_gas_eV": {"r²SCAN+rVV10": 0.34, "rev-vdW-DF2": 0.3, "optB88-vdW": 0.72, "HSE06-D3(BJ)": 0.48, "ωB97M-V": 0.57, "spread": "0.42 eV (124%)"}, "vibrations": "calculated", "notes_on_the_results": {"doubts": ["The layer is crowded, in that its weakest molecule gains up to 0.5 eV less than a lone one in r²SCAN+rVV10. Any one molecule's loss can relieve that, so a fast loss may only thin the layer."]}}, "notes_on_the_results": {"doubts": ["At 200 °C, with the inhibitor at 100 Pa and what it gives off at 0.1 Pa, this layer's free energy is up to 0.2 eV a cell above that of a layer of 1 molecule, by r²SCAN+rVV10 and a lone molecule's thermal terms. So it would fill only with more of the inhibitor, or less of that gas."]}}}, "precursor_on_a_full_layer": {"W(110)": {"cell": "1.48 nm², with 148 atoms in the slab and its layer, 2×2 k-points and a cutoff of 540 eV", "not_searched": ["The clean face's reaction HfCp(NMe₂)₃ → Hf(NMe₂)₃* + C₅H₅* wasn't searched here."], "whole_molecule": {"held_by": "no bond or hydrogen bond, going by distances", "shortest_distances_Å": {"its H to the face's W": 3.06}, "height_of_its_Hf_above_the_undisturbed_layer's_highest_heavy_atom_Å": 2.2, "bader_charge_of_the_bound_molecule_e": -0.01, "binding_energy_eV": {"r²SCAN+rVV10": -0.78, "rev-vdW-DF2": -0.6, "optB88-vdW": -0.93, "spread": "0.33 eV (42%)"}, "vibrations": "estimated", "desorption": {"log10_prefactor_per_second_at_250_C": 19.1, "log10_rate_constant_per_second": {"r²SCAN+rVV10": [11.1, 12.7, "at once"], "rev-vdW-DF2": ["at once", "at once", "at once"], "optB88-vdW": [9.4, 11.3, 12.5]}}}, "fastest_reaction_by_r²SCAN+rVV10_at_250_C": {"equation": "HfCp(NMe₂)₃ → C₁₁H₂₂HfN₃* + H*, by C–H scission", "doubts": ["Some of these results are doubtful; see the notes after them."], "sort": "scission of one of its C–H bonds", "lengths_at_its_top_Å": {"C–H, parting": 1.83}, "reaction_energy_eV": {"r²SCAN+rVV10": -0.03, "rev-vdW-DF2": 0.13, "optB88-vdW": -0.15, "spread": "0.28 eV"}, "vibrations": "estimated", "log10_prefactor_per_second_at_250_C": 11.6, "notes_on_the_results": {"doubts": ["By r²SCAN+rVV10 at 250 °C its H could return within a second, so its rate holds only if that H is carried off.", "Its product has a HfC₁₁H₂₂N₃ with no bond to the face or the layer. Whether that would stay wasn't calculated."]}}}, "SiO₂": {"note": "These take the layer as given, though r²SCAN+rVV10 doesn't show it to stay at 150 °C.", "cell": "1.45 nm², with 161 atoms in the slab and its layer, 1×1 k-points and a cutoff of 540 eV", "not_searched": ["The clean face's reaction O–H* + HfCp(NMe₂)₃ → O–Hf(NMe₂)₃* + CpH wasn't searched here."], "whole_molecule": {"held_by": "no bond or hydrogen bond, going by distances", "shortest_distances_Å": {"its H to an inhibitor's H": 2.17}, "height_of_its_Hf_above_the_undisturbed_layer's_highest_heavy_atom_Å": 0.0, "bader_charge_of_the_bound_molecule_e": 0.02, "binding_energy_eV": {"r²SCAN+rVV10": -0.88, "rev-vdW-DF2": -0.79, "optB88-vdW": -1.21, "HSE06-D3(BJ)": -0.93, "ωB97M-V": -1.07, "spread": "0.42 eV (48%)"}, "vibrations": "estimated", "desorption": {"log10_prefactor_per_second_at_250_C": 19.1, "log10_rate_constant_per_second": {"r²SCAN+rVV10": [9.9, 11.7, 12.9], "rev-vdW-DF2": [11.0, 12.5, "at once"], "optB88-vdW": [6.0, 8.5, 10.2], "HSE06-D3(BJ)": [9.4, 11.3, 12.5], "ωB97M-V": [7.7, 9.9, 11.3], "spread": [5.0, 4.0, null]}}}, "fastest_reaction_by_r²SCAN+rVV10_at_250_C": {"equation": "O–H* + HfCp(NMe₂)₃ → O–Hf(C₅H₅)(NMe₂)₂* + HNMe₂", "sort": "exchange of its NMe₂ with the face's O–H", "lengths_at_its_top_Å": {"O–H, parting": 1.68, "H–N, forming": 1.05, "Hf–O, forming": 3.0}, "reaction_energy_with_the_by_product_in_the_gas_eV": {"r²SCAN+rVV10": -0.23, "rev-vdW-DF2": -0.05, "optB88-vdW": -0.48, "HSE06-D3(BJ)": -0.28, "ωB97M-V": -0.57, "spread": "0.52 eV (226%)"}, "desorption_barrier_of_the_by_product_eV": "The products lie under 0.1 eV higher apart than where the path ended, which may be a strained state.", "vibrations": "calculated and estimated", "log10_prefactor_per_second_at_250_C": 9.6, "notes_on_the_results": {"doubts": ["The search met a form of the layer that lies 0.32 eV below the one that it was given, and its energies count from that."]}}, "notes_on_the_results": {"doubts": ["The search met a form of the layer that lies 0.32 eV below the one that it was given, and its energies count from that."]}}}, "precursor_on_a_layer_with_one_molecule_missing": {"W(110)": {"cell": "1.48 nm², with 116 atoms in the slab and its layer, 2×2 k-points and a cutoff of 540 eV", "not_searched": ["No further reaction was searched, since in the learned potential the precursor reacts freely with the face itself."], "whole_molecule": {"held_by": "bonding of its Hf to the face's W and bonding of its N to the face's W", "shortest_distances_Å": {"its N to the face's W": 2.27, "its Hf to the face's W": 3.01}, "height_of_its_Hf_above_the_undisturbed_layer's_highest_heavy_atom_Å": -1.6, "bader_charge_of_the_bound_molecule_e": -0.41, "binding_energy_eV": {"r²SCAN+rVV10": -2.82, "rev-vdW-DF2": -2.23, "optB88-vdW": -2.28, "spread": "0.59 eV (21%)"}, "vibrations": "estimated", "desorption": {"log10_prefactor_per_second_at_250_C": 24.6, "log10_rate_constant_per_second": {"r²SCAN+rVV10": [-8.6, -2.2, 2.1], "rev-vdW-DF2": [-1.6, 3.5, 6.8], "optB88-vdW": [-2.1, 3.0, 6.5], "spread": [7.0, 5.7, 4.7]}}}, "fastest_reaction_by_r²SCAN+rVV10_at_250_C": {"equation": "HfCp(NMe₂)₃ → C₁₁H₂₂HfN₃* + H*, by C–H scission", "sort": "scission of one of its C–H bonds", "lengths_at_its_top_Å": {"C–H, parting": 1.48}, "reaction_energy_eV": {"r²SCAN+rVV10": -3.7, "rev-vdW-DF2": -2.99, "optB88-vdW": -2.93, "spread": "0.77 eV (21%)"}, "vibrations": "estimated", "log10_prefactor_per_second_at_250_C": 13.3}}, "SiO₂": {"note": "These take the layer as given, though r²SCAN+rVV10 doesn't show it to stay at 150 °C.", "cell": "1.45 nm², with 131 atoms in the slab and its layer, 1×1 k-points and a cutoff of 540 eV", "not_searched": ["The clean face's reaction O–H* + HfCp(NMe₂)₃ → O–Hf(NMe₂)₃* + CpH wasn't searched here."], "whole_molecule": {"held_by": "no bond or hydrogen bond, going by distances", "shortest_distances_Å": {"its H to the face's O": 2.25}, "height_of_its_Hf_above_the_undisturbed_layer's_highest_heavy_atom_Å": -0.2, "bader_charge_of_the_bound_molecule_e": 0.02, "binding_energy_eV": {"r²SCAN+rVV10": -1.05, "rev-vdW-DF2": -0.93, "optB88-vdW": -1.33, "HSE06-D3(BJ)": -1.12, "ωB97M-V": -1.13, "spread": "0.40 eV (38%)"}, "vibrations": "estimated", "desorption": {"log10_prefactor_per_second_at_250_C": 19.1, "log10_rate_constant_per_second": {"r²SCAN+rVV10": [7.9, 10.1, 11.5], "rev-vdW-DF2": [9.4, 11.3, 12.5], "optB88-vdW": [4.5, 7.4, 9.2], "HSE06-D3(BJ)": [7.1, 9.4, 10.9], "ωB97M-V": [7.0, 9.3, 10.9], "spread": [4.9, 3.9, 3.3]}}}, "other_reactions": [{"equation": "[C₁₁H₁₉O₂]* + HfCp(NMe₂)₃ → NMe₂* + [C₁₁H₁₉O₂]Hf(C₅H₅)(NMe₂)₂*, where the inhibitor's group is in square brackets, and the product has changes beyond this equation (1 N–H bond formed with the surface's H)", "doubts": ["Some of these results are doubtful; see the notes after them."], "r²SCAN+rVV10": {"reaction_energy_eV": -2.13}, "notes_on_the_results": {"doubts": ["Its saddle wasn't followed down to the reactants and the products.", "Other bonds changed too, or an inhibitor was pushed up, and the energies include that."]}}, {"equation": "HfCp(NMe₂)₃ → its products* (H–N formed)", "doubts": ["Some of these results are doubtful; see the notes after them."], "r²SCAN+rVV10": {"reaction_energy_eV": -1.8}, "notes_on_the_results": {"doubts": ["No barrier was found.", "At 250 °C its product mostly falls back.", "That nothing hinders its way from the gas is the learned potential's finding alone.", "Other bonds changed too, or an inhibitor was pushed up, and the energies include that."]}}]}}, "comparison": {"about": "These are calculated steps on ideal slabs, and no forecast of whether or where a film grows, even where the methods agree. A rule that we built on such steps called 22 of 50 published cases of selective deposition rightly (44%), where always saying “no selectivity” gets 25. What follows comes from the same states as the rates above. The precursor's uptake is how often an empty site gains it for at least a second. Where the bound molecule stays that long, every collision is assumed to count, less any that a calculated saddle before that state turns back. Otherwise it's the collisions times the chance of its likeliest reaction that leaves its central atom there. It has a range where a product can fall back or carry that atom off, or where the whole molecule, if it ignored its neighbours, would fill most sites but leaves within a second, as the further step that uses that state up takes a second or no time. Where r²SCAN+rVV10 has a by-product leave within that second, its calculated exit is the further step, and gives no range. By our own criterion the inhibitor stays where a lone molecule takes the layer's form within 100 s at 100 Pa, and then can't return to the gas within a second. A form that loses an H to a metal, or an acidic one to a bare metallic nitride's N or a metal's adsorbed O (whose hop to the metal is assumed), stays instead unless it's over 0.2 eV uphill in free energy, with that H adsorbed or gone as H₂ at 0.1 Pa, and always where we lack the H's energy. The layer is then taken to be complete, unless heat removes one of its molecules, or takes one over the top of a scission on a metal (other than a β hydrogen's), within a second, which may only thin it, and the precursor then has no rate. Nor has it where a form that wouldn't last crosses such a top, or loses one of two fragments other than H, sooner than it returns to the gas. Otherwise, where no form stays the surface is taken to be clean, though a few molecules may still break there, and where only another form does, whose layer wasn't calculated, the precursor has no rate. A layer is full by our own cut-off on what a further molecule gains, and a missing molecule's site is as it was before the inhibitor came. Further bonds, cross-links and reactions of a molecule's leftover ligands are left out, and only a few sorts of loss were searched. A form that has given off a by-product is assumed not to return, though on a hydroxylated oxide it might, by taking a neighbouring OH's proton.", "the_inhibitor's_fate": {"W(110)": {"note": "These leave out its decomposition, which has no calculated rate.", "r²SCAN+rVV10": ["stays unless it decomposes", "stays unless it decomposes", "stays unless it decomposes"], "rev-vdW-DF2": ["stays unless it decomposes", "stays unless it decomposes", "stays unless it decomposes"], "optB88-vdW": ["stays unless it decomposes", "stays unless it decomposes", "stays unless it decomposes"]}, "SiO₂": {"r²SCAN+rVV10": ["reacts too slowly to stay", "stays but may not fill its layer", "stays but may not fill its layer"], "rev-vdW-DF2": ["reacts too slowly to stay", "reacts too slowly to stay", "reacts too slowly to stay"], "optB88-vdW": ["reacts too slowly to stay", "stays", "stays"], "HSE06-D3(BJ)": ["reacts too slowly to stay", "stays", "stays but may not fill its layer"], "ωB97M-V": ["reacts too slowly to stay", "stays", "stays"]}}, "log10_of_the_precursor's_uptake_on_W(110)_over_that_on_SiO₂": {"without the inhibitor": {"r²SCAN+rVV10": [0.0, 0.0, 0.0], "rev-vdW-DF2": [0.0, 0.0, 0.0], "optB88-vdW": [0.0, 0.0, 0.0], "spread": [0.0, 0.0, 0.0]}}, "at_250_C": {"the inhibitor": "By r²SCAN+rVV10, on W(110) the inhibitor stays unless it decomposes, and on SiO₂ it stays but may not fill its layer. On W(110) the layer's form comes from scission of its O–H bond, but a lone molecule mostly reacts by scission of one of its C–H bonds, from which no way to that form was calculated. On W(110) no rate is given for the layer's loss by heat. On SiO₂ the full layer's free energy is up to 0.3 eV a cell above that of 1 of its 2 molecules, with its by-product at 0.1 Pa, so it may not fill. By rev-vdW-DF2, on SiO₂ it reacts too slowly to stay.", "without the inhibitor": "By r²SCAN+rVV10, on W(110) the precursor binds by 4.5 eV and stays, and is assumed to be taken up at every collision, which is an upper limit, as any barrier on its way in is left out. On W(110) its bound state already has a bond far longer than in the gas, and so is partly reacted. On SiO₂ the precursor is taken up by reacting (O–H* + HfCp(NMe₂)₃ → O–Hf(C₅H₅)(NMe₂)₂* + HNMe₂), at about 10^4 s⁻¹. Its calculated uptake is within tenfold on the two by all 3 methods. It's over 1 s⁻¹ on both by all 3 methods."}}}